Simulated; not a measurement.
{"fragment": "SiH2CH3", "formula": "SiCH5", "covered_by": "Br*, 12 in the cell, or 8.8 a nm²", "face": "C54-TiSi₂(111)", "about": "Part of a network of reactions for the thermal atomic layer deposition of TiSi2 on itself. The slab was cut from the crystal at rev-vdW-DF2's lattice (a = 4.805, b = 8.267, c = 8.541 Å), and is 6.9 Å thick, with its lowest 42% of atoms held and Si outermost. In rev-vdW-DF2 it had the lowest surface energy of 26 endings of 9 low-index faces that aren't polar, each in its smallest cell, at chemical potentials midway between those of the film's equilibria with its two neighbouring solids. In rev-vdW-DF2's tests of this slab with Cl, CO and an adatom, a finer k-mesh than the energies' moved an energy of adsorption by up to 0.01 eV (1.1%), a wider cell (where the site was the same) by 0.006 eV (0.5%), and more held layers by 0.04 eV (3.5%), where the percentages are of those energies' mean size. The film is taken to be this form of the crystal, though it may grow in another, or be amorphous.", "method": "Plane-wave PAW DFT in our DFT code. rev-vdW-DF2 made the structures and vibrations, from starts that learned potentials proposed, and r²SCAN+rVV10, optB88-vdW and RPBE are single points on those structures. optB88-vdW is close kin to rev-vdW-DF2, so their agreement shows little. RPBE has no dispersion, so it binds large fragments too weakly, to the slab and to each other. A star marks what is adsorbed. Energies are electronic, with no zero-point energy unless they say so. PET-MAD ran with D3 dispersion. The slab is Ti24Si48, with its lowest 30 atoms held, in a cell of 1.36 nm² by 25 Å, with a dipole correction. Its k-mesh is 2×2 shifted for structures and 3×3 for energies, which are extrapolated from a Gaussian smearing of 0.2 eV. Each energy had a search for lower electronic states. rev-vdW-DF2's also tested for a magnet, and the other methods have spin only where it found one. In a bond or a structure the slab's atoms are marked (s) and the layer's (l), and z is from the slab's highest atom under the layer alone. Atoms count as bonded within 1.22 times the sum of their covalent radii plus 0.1 Å, and hollows of different stacking aren't told apart. Wavenumbers are with the slab held still, so by the reduced mass the stretch of a bond to one of its atoms is too low, by up to about half where that atom is much the lighter. The layer is held still too, so the stretch of a heavy atom's bond to one of its light atoms can be several times too low. The layer's copies are spectators, and whatever the equation names is added to them. Every structure has that same count, which stay whole on the slab but are arranged anew, and its energy is taken against the layer alone, as its own search arranged it, which needn't be the lowest way. What is added can squeeze the spectators into the rest of a small cell, which can cost more than on a wide face at this coverage. Only a metal atom that is added, bare or in a complex, may bond to spectators, and not if one of its ligands is their like. Any other bond to one counts as another species, and so as another step. Whether such a layer would form, or last at a process's temperature, isn't tested here.", "the_layer_alone_in_rev-vdW-DF2": {"copies_by_their_bonds": {"Br to 1 Si and 1 Ti": 5, "Br to 1 Si": 4, "Br to 1 Si and 2 Ti": 2, "Br to 2 Si and 1 Ti": 1}, "it_rebuilds_the_face": "It moves atoms of the slab by up to about 1.8 Å."}, "known_errors": ["Against 9 binding energies of H, O and small molecules on Ru, Rh and Ir, derived from measurements, the mean absolute error was 0.33 eV (29% of the mean size) in rev-vdW-DF2, 0.49 (43%) in r²SCAN+rVV10, 0.33 (29%) in optB88-vdW and 0.29 (25%) in RPBE. In rev-vdW-DF2, all of them were too strong. RPBE's error is mostly that of NH₃ and two alkanes, which it binds too weakly or not at all. In rev-vdW-DF2, 7 differences between them of over 0.2 eV (0.61 on average) were 25% off, and 100% had the right sign. So rev-vdW-DF2 missed our pass mark (0.2 eV and 25%, with differences under 50% off and 85% right in sign). Trends between faces are barely tested. No measured case had a halogen, a precursor or a large ligand, or was on Mo or a compound.", "That check is of clean faces. Among spectators only two values were checked, water's binding among O on Ru and CO's barrier to burning among O on Rh (with 0.44 of a layer, against the measured 0.5), and the mean absolute error was 0.18 eV (20% of the mean size) in rev-vdW-DF2, 0.33 (37%) in r²SCAN+rVV10, 0.18 (21%) in optB88-vdW and 0.27 (30%) in RPBE. These are too few for a pass.", "A lower arrangement may exist. A fragment that is no step's reactant has seldom had such a start.", "Of 161 random states and tops on covered faces, a search twice as long from another seed found one lower by over 0.1 eV for 29 (18%), by 1.12 eV at most, and only a higher one for 25. It found one for 1 of the 2 that had none.", "In 14 random cases with no spin in the narrower cells, VASP's r²SCAN+rVV10 gave the saddles' heights over their two ends within 0.008 eV of this program's on average (1.0% of their mean size), and 0.04 eV at worst."], "search": "The learned potential PET-MAD relaxed 124 starts, and then 96 changes to the lowest. Some were set aside, as a spectator rose out of contact with the slab (39 starts); one of the slab's atoms left its site (18 starts); it bonded to a spectator (11 starts); it broke up (2 starts). Another learned potential relaxed the lowest again. DFT relaxed 4 of the proposed structures.", "reaction": "CH4(g) + SiH4(g) → SiH2CH3* + 1.5 H2(g)", "its_energy_eV": {"covered": {"rev-vdW-DF2": 0.31, "r²SCAN+rVV10": 0.47, "optB88-vdW": 0.3, "RPBE": 1.34, "range": "1.04 eV, 172% of their mean size (0.17 eV without RPBE)", "signs": "agree"}, "clean": {"rev-vdW-DF2": -0.29, "r²SCAN+rVV10": -0.3, "optB88-vdW": -0.25, "RPBE": 0.34}}, "rise_from_the_clean_face_eV": {"rev-vdW-DF2": 0.6, "r²SCAN+rVV10": 0.77, "optB88-vdW": 0.54, "RPBE": 1.0, "range": "0.46 eV, 63% of their mean size (0.23 eV without RPBE)", "signs": "agree"}, "in_rev-vdW-DF2": {"bonded": "Si to 1 Si", "bonded_on_the_clean_face": "Si to 1 Si and 1 Ti; H to 1 Ti", "bonds_to_the_slab_Å": {"Si5–Si(s)": [2.39]}, "own_bonds_Å": {"C1–H2": 1.1, "C1–H3": 1.1, "C1–H4": 1.1, "C1–Si5": 1.88, "Si5–H6": 1.49, "Si5–H7": 1.49}, "bader_charge_e": 0.28, "bader_charges_e": {"C1": -0.72, "H2": 0.03, "H3": 0.03, "H4": 0.03, "Si5": 2.2, "H6": -0.64, "H7": -0.64}, "work_function_eV": {"the_layer_alone": 5.2, "with_it": 4.97}, "wavenumbers_cm-1": "74 93 138 163 211 269 454 602 653 689 837 861 907 1233 1403 1409 2158 2189 2940 3012 3043", "to_the_nearest_spectators_Å": ["H6–Br(l) 2.79", "Si5–Br(l) 3.38", "Si5–Br(l) 3.65"], "structure_Å": "C1 0.00 0.00 3.42; H2 0.90 -0.53 3.09; H3 0.24 1.06 3.60; H4 -0.32 -0.45 4.37; Si5 -1.41 -0.22 2.20; H6 -1.64 -1.67 1.97; H7 -2.68 0.40 2.70; Si(s) -1.04 0.71 0.03; Br(l) -2.75 -4.21 1.65; Br(l) 0.60 -1.58 -0.15; Br(l) -1.42 3.42 2.37"}, "doubts": ["Some of these results are doubtful; see the notes after them."], "notes_on_the_results": {"doubts": ["SiH2CH3*, with the layer, moves an atom of the slab by about 1.76 Å, so it doesn't simply lie on the face as that was cut.", "In rev-vdW-DF2 2 of 4 starts of SiH2CH3* didn't stay as they were. The lowest of those moved an atom of the surface by 2.4 Å, 0.31 eV below the given state, which may be short-lived.", "The layer itself may not last. In rev-vdW-DF2 a structure of it in which one of the slab's atoms left its site lay 0.65 eV lower, and was set aside."]}, "run_times": ["a search for a fragment's layers with the learned potential PET-MAD (96 atoms): 2,700 s on 16 vCPUs (AMD EPYC).", "anneals by molecular dynamics, and relaxations with a learned potential, and not DFT (84 atoms): 110 s on one shared H100.", "relaxations with a learned potential, and not DFT, 2 runs (84 to 91 atoms): 2 to 3 s each on one shared H100.", "rev-vdW-DF2 relaxation of a slab in our DFT code, 9 runs (84 to 91 atoms): 79 to 424 s each on 16 vCPUs (AMD EPYC, Intel Xeon).", "rev-vdW-DF2 single point on a slab in our DFT code, with a search for lower electronic states, 4 runs (84 to 91 atoms): 20 to 773 s each on 16 vCPUs (AMD EPYC, Intel Xeon).", "a search for a fragment's poses with the learned potential PET-MAD (79 atoms): 230 s on 16 vCPUs (AMD EPYC).", "a search for a fragment's poses among spectators with the learned potential PET-MAD (91 atoms): 1,164 s on 16 vCPUs (Intel Xeon).", "r²SCAN+rVV10 single point on a slab in our DFT code, with a search for lower electronic states, 2 runs (84 to 91 atoms): 221 to 316 s each on 16 vCPUs (Intel Xeon).", "optB88-vdW single point on a slab in our DFT code, with a search for lower electronic states, 2 runs (84 to 91 atoms): 53 to 135 s each on 16 vCPUs (AMD EPYC, Intel Xeon).", "RPBE single point on a slab in our DFT code, with a search for lower electronic states, 2 runs (84 to 91 atoms): 41 to 48 s each on 16 vCPUs (AMD EPYC).", "rev-vdW-DF2 force constants of an adsorbate by finite differences in our DFT code, 2 runs (91 atoms): 326 to 394 s each on 16 vCPUs (AMD EPYC, Intel Xeon)."]}